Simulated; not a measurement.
{"formula": "Cu3Ge", "space_group": "Pmmn", "property": "dilute substitutional solute", "of": {"solute": "Si"}, "method": {"name": "r²SCAN supercell, relaxed in a fixed cell and corrected for its strain", "program": "dft", "known_error": "In pure non-magnetic metals, plain r²SCAN missed 22 measured heats of solution by 0.13 eV on average and up to 0.5, 32 changes of volume by 0.6 Å³ and up to 3.8, with transition metals' the worst, and 18 bindings with a vacancy by 0.07 eV and up to 0.2, and all three heats at saturation were 0.3 to 0.7 eV too high; no compound was checked."}, "notes": ["One atom of Si took the place of one of Ge or Cu in a supercell of 64 atoms that repeats every 9.9 Å, and the atoms were relaxed in the fixed cell. Each of three unlike sites was calculated.", "No site between the atoms was calculated. Each relaxation kept its starting symmetry, so a lower form with less would have been missed. Zero-point motion and the entropy of vibrations are left out.", "An element's sites are numbered in the order in which the structure lists them."], "structure": {"origin_choice": 2, "cell": {"a": 4.173, "b": 5.237, "c": 4.527}, "sites": [["Cu", "2a", 0.25, 0.25, 0.1648], ["Cu", "4e", 0.25, 0.0014, 0.6638], ["Ge", "2b", 0.25, 0.75, 0.1755]], "relaxed_in": "r²SCAN", "starting_structure": "a calculated one from the Materials Project"}, "values": {"replaces": "Ge", "heat_of_solution_from_its_element_eV": -0.28, "chemical_potential_of_the_replaced_atom_for_that_heat_from_its_element_eV": 0.0, "heat_of_solution_at_saturation_eV": 0.13, "change_of_volume_Å3_per_solute_atom": -2.9}, "ground_state": {"method": "r²SCAN", "program": "dft", "energy_above_hull_meV_per_atom": 15, "magnetic_order": "none"}, "notes_on_the_results": {"notes": ["Its heat of solution on Ge is −0.28 eV, counted from Si (space group Fd-3m), so dissolving it gives off heat. That is for the growth of the host that favours the solute most, with a chemical potential, counted from the element at 0 K, of 0.00 eV for Ge, in equilibrium with elemental Cu. It would be 0.96 eV on Cu2 and 1.07 eV on Cu1, in the growth that favours each. At saturation the heat on Ge is 0.13 eV, with chemical potentials, counted from the elements at 0 K, of −0.40 eV for Si and 0.00 eV for Ge, in equilibrium with elemental Ge and solid Cu₄Si from our own calculations. The higher that is, the less dissolves.", "Relaxing moves the nearest atoms: 12 Cu by 0.04 Å inwards on average. By the cell's stress and the host's bulk modulus, each atom of Si would shrink the crystal by 2.9 Å³, or 24% of a mean atom's volume. No moment was put on the solute."]}, "run_times": {"this_property": ["Choice of a supercell: 2 s on 16 vCPUs (Intel Xeon).", "r²SCAN single point, 9 runs: from 9 s (8 atoms, 1,728 k-points) to 4.7 min (64 atoms, 6×6×6 k-mesh) on 16 vCPUs (AMD EPYC), summing to 18 min.", "r²SCAN relaxation in a fixed cell, 6 runs (64 atoms, 3×3×3 k-mesh): from 56 s to 1.8 min (both of those: 5 steps) on 16 vCPUs (AMD EPYC), summing to 7.8 min.", "Together these used 6.9 vCPU-hours.", "Its runs, timed or not, include those on the perfect crystal, but not any shared ones behind its elements' energies and its competing phases."]}}